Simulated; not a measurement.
{"formula": "SrLa2ZnO5", "space_group": "I4/mcm", "property": "electric field gradients and quadrupole couplings", "method": {"name": "r²SCAN", "program": "dft", "known_error": "In our tests on 74 crystals, 83 quadrupole couplings of various elements lay typically 10% from the measured ones, and within 25% four times in five, though small ones can be far off."}, "notes": ["The gradients are for atoms at rest. Vzz is the tensor's principal value of largest size. A coupling is the size of eQVzz/h, for the isotope's tabulated quadrupole moment Q (Stone, IAEA, INDC(NDS)-0833, 2021). A site's number counts its element's sites in the structure's order.", "The remaining notes are on the crystal's structure and ground state.", "The gap in r²SCAN is typically 20 to 30% too narrow, by our tests."], "caution": "Some of these results are doubtful; see the notes after them.", "values": {"sites": {"Sr": {"Vzz_1e21_V_per_m2": -2.44, "asymmetry": 0.0, "isotope": "87Sr", "quadrupole_coupling_size_MHz": 18.0, "highest_NQR_line_MHz": 3.0}, "La": {"Vzz_1e21_V_per_m2": 5.71, "asymmetry": 0.98, "isotope": "139La", "quadrupole_coupling_size_MHz": 28.5, "highest_NQR_line_MHz": 5.47}, "Zn": {"Vzz_1e21_V_per_m2": -4.48, "asymmetry": 0.0, "isotope": "67Zn", "quadrupole_coupling_size_MHz": 13.2, "highest_NQR_line_MHz": 3.96}, "O1": {"Vzz_1e21_V_per_m2": 0.98, "asymmetry": 0.0, "isotope": "17O", "quadrupole_coupling_size_MHz": 0.607, "highest_NQR_line_MHz": 0.182}, "O2": {"Vzz_1e21_V_per_m2": 2.33, "asymmetry": 0.16, "isotope": "17O", "quadrupole_coupling_size_MHz": 1.44, "highest_NQR_line_MHz": 0.43}}}, "structure": {"cell": {"a": 6.839, "c": 11.403}, "sites": [["Sr", "4a", 0, 0, 0.25], ["La", "8h", 0.1732, 0.6732, 0], ["Zn", "4b", 0, 0.5, 0.25], ["O", "4c", 0, 0, 0], ["O", "16l", 0.1494, 0.6494, 0.3632]], "relaxed_in": "r²SCAN", "starting_structure": "a calculated one from the Alexandria database"}, "ground_state": {"method": "r²SCAN", "program": "dft", "energy_above_hull_meV_per_atom": 36, "magnetic_order": "none"}, "notes_on_the_results": {"notes": ["Where the asymmetry is near 1, Vzz's sign and axis say little."]}, "run_times": {"this_property": ["r²SCAN single point with electric field gradients (18 atoms, 144 k-points): 17 s on 4 vCPUs (AMD EPYC)."]}}